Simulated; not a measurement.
{"formula": "Sr2AlNbO6", "space_group": "Fm-3m", "property": "barrier to an ion's migration", "of": {"ion": "O", "charge": -2, "mechanism": "vacancy", "path": "the easiest"}, "method": {"name": "HSE06 in a supercell, on paths from nudged elastic bands in the learned potential PET-MAD", "program": "The DFT code, with UPET 0.3.1 and ASE 3.30 for the paths", "known_error": "In our tests on 21 barriers of charged defects in insulators, nearly all of them vacancies, HSE06 missed the measured one by 0.16 eV on average and was too low in 17, where r²SCAN missed by 0.13 eV."}, "notes": ["The barrier is the least energy, above the lowest form of one isolated vacancy, at which the hops that were found join into an endless path. The energy to make the vacancy, its binding to other defects, and zero-point motion are left out.", "The supercell has 80 atoms and repeats every 11.0 Å, with the crystal's lattice held. The vacancy is made by removing O²⁻, against a uniform background charge, so no polaron goes with it. The lattice is r²SCAN's, and HSE06's own could give another barrier. The potential has no notion of charge, so its own energies may be those of another charge.", "The potential's own figures and the size corrections come from structures that the learned potential PET-MAD relaxed and DFT didn't. The potential was trained on r²SCAN, and has no notion of charge.", "Each energy has its own size correction, for the strain between the defect and its periodic copies, which the potential finds in a cell of 320 atoms. By a sum over point charges, the charge's interaction with its copies makes the barrier too high by about 0.5 eV divided by the static permittivity, which wasn't calculated.", "HSE06 samples the supercell's whole zone with one special k-point.", "The search follows a limited number of forms and hops, and can miss a lower path.", "Fixed settings of the search for hops, unless a run says otherwise: BFGS relaxes the defect's forms to 0.015 eV/Å or for 150 steps, whichever comes first. Each hop is first relaxed halfway along, in up to 5 of the roomiest ways past the atoms in between. Only hops that may bear on a barrier, and a few more, get a band, by one of those ways. Another way gets one only if its middle lies below that band's top, so a lower way can be missed. A band starts with 5 to 9 images between its ends, and has springs of 1 eV/Å² and the improved tangent. FIRE moves it to 0.3 eV/Å or for 25 steps, and then, with its top image climbing and looser limits for the others, to 0.04 eV/Å or for 80 steps. A band that passes a resting place is split there. A top image that hasn't settled is then moved on its own, by BFGS. A hop is given up if its ends relax to other places, if over 0.12 eV/Å is left on its top image, or if an atom jumps over 2.2 Å between images. In a larger cell BFGS relaxes each form and saddle to 0.01 eV/Å or for 110 steps, with a saddle kept from moving along its unstable mode, or along its band if none is found. It counts as lost there if its fastest atom's distance to one of its 4 nearest neighbours changes by over 0.3 Å. Any band still running 120 minutes into the search is stopped, and so is any relaxation at 180 minutes.", "Fixed settings of the denser bands in PET-MAD: up to 12 hops that still have no saddle, and may decide the easiest path or the barrier that was asked for, get such bands from two starts, and keep the lower. Those have 7 to 35 images between their ends, whatever number the run has set, and springs of 5 eV/Å². FIRE moves them whole for up to 250 steps, and only then do their top images climb, by BFGS. They are given up 220 minutes into the search, and in this potential the search's other two limits on time are 180 minutes longer than usual.", "Fixed settings of DFT's correction of a hop: it takes up to 10 quasi-Newton steps, which start from the potential's force constants and move no atom over 0.2 Å. They end once the next is predicted to change the energy by under 0.02 eV, or 0.06 after the last that is allowed, and that change is added. A saddle whose first forces reach 0.15 eV/Å (rms) is also tested by a step off it, if any step is left. HSE06 takes its own such steps after the semilocal functional's, from that one's geometry and force constants wherever it has settled the cell.", "The remaining notes are on the crystal's structure and ground state.", "In a wide-gap oxide of Ti, V, Nb, Ta, Mo or W, the gap in r²SCAN is typically 0 to 15% below the measured edge of absorption, by our tests."], "values": {"barrier_eV": 0.77, "path_crosses_the_crystal": "in all three directions", "hops_calculated_in_DFT": [{"between": "two O sites", "length_Å": 2.7, "direction": "along ⟨110⟩", "saddle_above_the_lowest_form_eV": 0.77}], "neighbours_of_the_moving_ion": {"at_the_limiting_saddle": "1 Al at 1.73 Å and 2 Sr at 2.36 Å", "nearest_other_atom_there": "O at 2.63 Å", "nearest_Al_there_had_they_not_moved": "1.57 Å", "nearest_Al_when_it_is_on_its_lattice_site": "1 at 1.91 Å"}, "size_correction_in_the_barrier_eV": -0.03, "by_the_learned_potential_alone": {"barrier_eV": 0.96, "energies_along_the_limiting_hop_without_size_correction_eV": [0.0, 0.21, 0.74, 1.0, 0.7, 0.16, 0.0], "limiting_hop_bows_by_Å": 0.2}}, "structure": {"cell": {"a": 7.788}, "sites": [["Sr", "8c", 0.25, 0.25, 0.25], ["Al", "4a", 0, 0, 0], ["Nb", "4b", 0.5, 0.5, 0.5], ["O", "24e", 0.2455, 0, 0]], "relaxed_in": "r²SCAN", "starting_structure": "a calculated one from the Materials Cloud three-dimensional crystals database, as copied in the data set Massive Atomic Diversity"}, "ground_state": {"method": "r²SCAN", "program": "dft", "energy_above_hull_meV_per_atom": 0, "magnetic_order": "none"}, "notes_on_the_results": {"notes": ["The path also needs 1 other kind of hop, with a lower saddle, which this calculation left to the potential.", "For comparison, r²SCAN by the DFT code puts the limiting saddle 0.83 eV above the same form of the vacancy, with the same correction for the cell's size, where HSE06 has 0.77.", "On the vacancy as r²SCAN had relaxed it, HSE06 found forces of 0.26 eV/Å (rms), and took 1 step, which moved atoms by up to 0.02 Å. On the saddle as r²SCAN had relaxed it, HSE06 found forces of 0.25 eV/Å (rms), and took 1 step, which moved atoms by up to 0.02 Å.", "Of 5 candidate hops, the potential has a finished band for 2. The search dropped 1 of the 5 beforehand, for lying over about 8 eV halfway or for sliding to another resting place. With no correction for the cell's size, it has the limiting hop's top at 1.00 eV. The lowest hop that this calculation left to the potential is one of 2.80 Å along ⟨110⟩, with its top at 0.59 eV. Those with no finished band include one of 3.89 Å along ⟨100⟩, whose roughly relaxed middle lies at 3.30 eV.", "In the supercell the potential has 1.00 eV for the saddle that limits its own easiest path, and on the same structures, with no atom moved, a second potential, PET-OMat, has 0.94 eV."]}, "run_times": {"this_property": ["HSE06 single point, 6 runs: from 6 s (10 atoms, 3×3×3 k-mesh) to 47 s (79 atoms, 1 k-point, charged cell) on 16 vCPUs (AMD EPYC), summing to 3.7 min.", "r²SCAN single point, 6 runs: from 5 s (10 atoms, 3×3×3 k-mesh) to 26 s (79 atoms, 1 k-point, charged cell) on 4 vCPUs (AMD EPYC), summing to 1.9 min.", "The learned potential PET-MAD, relaxations and nudged elastic bands for a vacancy's hops, then single points of the smaller cell in PET-OMat (79 atoms, at least 2 paths, minima and saddles relaxed again with 319 atoms): 3.2 min on 16 vCPUs (AMD EPYC).", "The learned potential PET-MAD, finite-difference Hessian to precondition DFT's steps, 2 runs (79 atoms): 74 to 90 s each on 4 vCPUs (Intel Xeon).", "Together these used 2.2 vCPU-hours."]}}